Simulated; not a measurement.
{"material": "amorphous Fe₈₂B₁₂Ga₆", "nominal_atomic_percent": {"B": 12.0, "Fe": 82.0, "Ga": 6.0}, "how_its_cells_were_made": "The learned potential PET-OMat-S 1.0 cooled 4 melts of about 100 atoms (starting temperature 2500 to 2700 K) at 70 to 230 K/ps, with its pressure corrected to DFT's, to 45% of their starting temperature, and then to 300 K in a few ps. VASP, in r²SCAN at one k-point, with collinear spin from a ferromagnetic start, then relaxed each glass's atoms and volume at 0 K. So fast a quench leaves more disorder than a real glass has, and the composition may really crystallise or unmix.", "cell": "Number 3 of 4. One cell's values scatter about the glass's.", "atoms_in_the_cell": {"B": 12, "Fe": 82, "Ga": 6}, "structure": {"method": "A learned potential's quench, relaxed in r²SCAN by VASP.", "cubic_cell_side_angstrom": 10.422, "positions_angstrom": {"B": [[4.89, 9.57, 3.76], [3.15, 3.35, 6.89], [0.86, 5.35, 3.37], [6.22, 8.51, 6.86], [9.96, 10.28, 3.9], [3.68, 9.12, 10.28], [3.89, 4.07, 0.66], [7.21, 1.21, 3.1], [1.92, 2.92, 5.75], [0.75, 10.27, 6.81], [5.74, 4.38, 5.35], [9.76, 2.33, 9.89]], "Fe": [[2.74, 9.64, 7.01], [6.66, 2.68, 8.07], [3.88, 1.97, 0.75], [5.14, 1.15, 3.45], [4.37, 7.61, 7.05], [10.18, 4.1, 1.99], [0.4, 8.02, 10.23], [3.56, 8.55, 4.95], [0.89, 6.18, 8.5], [1.36, 1.89, 10.0], [2.84, 7.75, 1.17], [1.96, 10.08, 0.78], [1.93, 1.56, 7.4], [5.47, 8.05, 0.48], [3.22, 0.46, 9.31], [1.27, 3.82, 7.81], [7.85, 6.18, 4.54], [10.02, 1.27, 8.07], [4.96, 5.76, 1.3], [7.66, 4.12, 6.13], [2.0, 7.18, 3.61], [7.04, 7.1, 2.35], [6.52, 9.49, 2.48], [2.02, 7.24, 6.31], [6.37, 1.69, 1.32], [2.68, 9.73, 3.1], [6.93, 9.9, 10.38], [5.48, 1.22, 9.54], [6.28, 6.25, 6.47], [3.08, 5.49, 7.57], [8.23, 3.88, 10.32], [0.82, 1.1, 5.14], [8.68, 10.41, 2.3], [5.04, 4.18, 7.23], [5.18, 10.0, 5.99], [1.11, 6.1, 1.35], [1.17, 3.23, 3.8], [9.52, 4.54, 4.26], [6.82, 7.85, 8.7], [10.29, 7.09, 4.92], [2.66, 7.92, 8.97], [4.94, 9.36, 8.59], [9.13, 1.9, 4.09], [4.9, 3.47, 2.37], [3.91, 3.52, 4.85], [4.86, 6.24, 9.11], [6.12, 8.01, 4.73], [5.78, 3.77, 10.22], [2.75, 5.53, 10.13], [9.91, 0.18, 0.21], [4.4, 1.44, 7.41], [1.08, 9.18, 4.86], [8.51, 8.34, 0.81], [6.89, 3.2, 3.88], [9.19, 3.58, 8.18], [8.94, 6.83, 8.72], [2.04, 3.53, 1.33], [3.5, 3.23, 9.03], [6.97, 6.16, 0.11], [4.43, 10.13, 1.46], [2.84, 1.8, 2.87], [8.17, 8.01, 6.39], [9.33, 10.03, 5.96], [8.57, 8.57, 3.85], [1.62, 5.06, 5.34], [3.08, 5.15, 2.84], [10.26, 3.09, 6.02], [5.85, 2.11, 5.69], [9.24, 6.02, 0.5], [7.96, 1.47, 9.64], [7.25, 0.06, 4.78], [0.55, 1.09, 2.41], [7.5, 4.68, 2.11], [9.57, 6.56, 2.74], [5.68, 5.47, 3.63], [6.98, 10.42, 7.61], [3.97, 6.1, 5.12], [0.33, 8.82, 2.31], [4.51, 7.65, 2.89], [1.05, 9.97, 8.84], [8.9, 9.31, 8.74], [0.16, 8.25, 7.32]], "Ga": [[0.42, 4.32, 10.04], [9.73, 5.52, 6.66], [7.12, 5.09, 8.4], [8.21, 1.76, 6.41], [3.3, 0.91, 5.15], [8.74, 2.25, 1.6]]}}, "density": {"method": "The volume that VASP's r²SCAN gave after the learned potential's quench.", "known_error": "Against 31 measured amorphous metals it was 3% high on average, and its root-mean-square error in a change was 9%.", "g_per_cm3": 7.52}}